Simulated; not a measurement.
{"formula": "SrRhN", "space_group": "P4_2/mmc", "property": "orbital make-up of the electronic states", "method": {"name": "r²SCAN, with Löwdin's projections of the states", "program": "our DFT code", "known_error": "In our tests on 61 crystals, our DFT code and VASP agreed within 0.05 eV on a centre and 1 point on a share nine times in ten, but another choice of orbitals often changes a share by 10 to 60% of itself, and typically moves a centre by 0.1 eV, or by 0.3 for an early metal's d and 0.7 for a metal's p."}, "notes": ["Our DFT code projects the states on free atoms' orbitals, made orthogonal by Löwdin's method, and our own script averages over energy, so counts and shares are approximate.", "A shell's centre is the mean energy of the middle 80% of its filled states, over all its element's atoms, and its marks are the means around their 10% and 90% points. Its count includes its share of the bonds, so a formally empty shell has one too.", "What a shell has below the lowest energy that is counted, as in the 2s bands of N, O and F, is left out, so its count can be short.", "Energies are from the Fermi level, and states are counted down to −12 eV. A shell may have gaps between its marks, so its centre is a mean and needn't be a level. Weight in a distant band can pull a mark far out, and the centre too.", "Densities of states are of both spins, and are converged to about 5%, except beside narrow peaks and in dips. Those at the Fermi level are averaged over about 0.1 eV, so beside a steep edge they take in its tail.", "The rest of the states lies in shells that aren't named, such as most elements' outer s, or in no orbital, as between the atoms. Most metals' empty p shells aren't projected on, so their neighbours' counts and shares take in part of that weight.", "The empty d shell of Sr is projected on for the shares, and not for the counts.", "The d shell of Sr is wide enough to take in part of the neighbours' states, so its weight at the Fermi level can be too high."], "values": {"filled_shells": {"Rh 4d": {"electrons_per_atom": 8.0, "centre_eV": -2.32, "lower_mark_eV": -5.2, "upper_mark_eV": -0.8}, "N 2p": {"electrons_per_atom": 4.2, "centre_eV": -4.09, "lower_mark_eV": -6.2, "upper_mark_eV": -1.4}}, "states_at_the_fermi_level_per_eV_per_atom": 0.36, "mean_states_per_eV_per_atom_in_ranges_from_the_fermi_level": {"−1.5 to 0 eV": 0.62, "−0.3 to 0 eV": 0.43, "0 to 0.3 eV": 0.34, "0 to 1.5 eV": 0.33}, "shares_at_the_fermi_level_percent": {"Rh 4d": 52, "N 2p": 25, "Sr 4d": 15, "the rest": 7}, "states_at_the_fermi_level_per_eV_per_atom_of_its_element": {"Sr 4d": 0.17, "Rh 4d": 0.56, "N 2p": 0.27}}, "structure": {"cell": {"a": 3.765, "c": 7.783}, "sites": [["Sr", "2e", 0, 0, 0.25], ["Rh", "2b", 0.5, 0.5, 0], ["N", "2c", 0, 0.5, 0]], "relaxed_in": "r²SCAN", "starting_structure": "a calculated one from the Open Quantum Materials Database"}, "ground_state": {"method": "r²SCAN", "program": "our DFT code", "energy_above_hull_meV_per_atom": 0, "magnetic_order": "none"}, "notes_on_the_results": {"notes": ["Within 1.5 eV of the Fermi level the density of states, per eV and atom and averaged over about 0.1 eV, is highest (1.26) at the lower end of that range. Within 1.5 eV of the Fermi level it is lowest (0.30) at +0.75 eV."]}, "run_times": {"this_property": ["Our DFT code, r²SCAN single point with density of states, 2 runs (6 atoms, 500 k-points, 2,601-point k-mesh for the density of states): 22 to 26 s each on 4 vCPUs (AMD EPYC).", "Of these, the runs added for the analysis of the shells (methods run: r²SCAN) used 1.7 vCPU-minutes.", "Of these, the runs added for the analysis of the Fermi level (methods run: r²SCAN) used 88 vCPU-seconds.", "A calculation may also rest on runs that weren't added for it."]}}